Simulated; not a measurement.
{"formula": "Sr2Pd5Au5", "space_group": "Pmmm", "property": "Bader charges", "method": {"name": "r²SCAN, with Bader's analysis of the density", "program": "our DFT code", "known_error": "In our tests on over 100 crystals, our DFT code's and VASP's mean charges of an element differed by 0.01 e in the median, and by about 0.3 e at most, in perchlorates, where our DFT code's match a calculation with all the electrons."}, "notes": ["Sites are numbered by element in the order of the structure's list, and are given only where an element's atoms differ by 0.05 e or more.", "A Bader charge is not an oxidation state: in a salt it's usually smaller, and in an alloy it also counts how the atoms share the space.", "Our own script averages the atoms' charges, and gives any maximum of the density on a bond between two like atoms of a non-metal or metalloid to those atoms.", "Electrons between the atoms, as in an electride, count as an atom's unless the density has a maximum there.", "The values leave out spin–orbit coupling."], "values": {"mean_charges_e": {"Sr": 1.5, "Pd": -0.21, "Au": -0.39}, "charges_of_unlike_sites_e": {"Au1": -0.33, "Au2": -0.43, "Au3": -0.38}, "mean_basin_volumes_Å3": {"Sr": 18.4, "Pd": 19.5, "Au": 21.0}}, "structure": {"cell": {"a": 4.474, "b": 5.543, "c": 9.647}, "sites": [["Sr", "1a", 0, 0, 0], ["Sr", "1g", 0, 0.5, 0.5], ["Pd", "1d", 0.5, 0, 0.5], ["Pd", "4v", 0.5, 0.2492, 0.2512], ["Au", "1f", 0.5, 0.5, 0], ["Au", "2q", 0, 0, 0.3335], ["Au", "2r", 0, 0.5, 0.1739]], "relaxed_in": "r²SCAN", "starting_structure": "a calculated one from the Alexandria database"}, "ground_state": {"method": "r²SCAN", "program": "our DFT code", "energy_above_hull_meV_per_atom": 0, "magnetic_order": "none"}, "run_times": {"this_property": ["Our DFT code, r²SCAN single point with Bader charges (12 atoms, 378 k-points): 17 s on 16 vCPUs (AMD EPYC)."]}}